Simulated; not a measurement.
{"material": "amorphous SiO₂/largely crystalline HfO₂ with an oxide layer of 75% Ac and 25% Gd", "family": "dipole layers between amorphous silica and largely crystalline hafnia", "design": {"dopant": "Gd", "codopant": "Ac", "share": 75}, "added_cations_1e14_per_cm2": {"Ac": 5.44, "Gd": 1.81}, "method": "Learned potentials made this structure. NEP89 quenched the two films, and PET-MAD relaxed them, and then, with every mass set to 25 u, melted the middle of the stack at 5000 K, held it at 3200 K for 4.5 ps, cooled it to 1400 K in 9 ps and then to 100 K, and relaxed it. r²SCAN in VASP at 420 eV (PAW, Γ point, dipole correction) then relaxed it for up to 12 steps, towards 0.12 eV/Å. Atoms tagged 0 stayed where the potentials put them, and those tagged 2 moved as one body. A threshold shift is the vacuum step of a blank, which is the same stack with a layer of HfO₂, less this stack's. The learned potential is poor for open 4f shells, so it melted Y in place of Gd, and only the DFT relaxation tells the two apart. There Gd is trivalent, with its 4f electrons held in the core, so their levels are left out of the gap. Our DFT code has no PAW file of Eu, Gd or Yb with 4f in the core, so VASP calculated these cells. The undoped ones are our DFT code's.", "check_against_measurements": "This method missed its check: for six elements, differences between mean shifts were 0.32 V off, where 0.25 was allowed and predicting no change gives 0.44. That supports a large change's direction, and not its size. The other quantities are unchecked. No measured shift was compared for Ac. Measured with Gd alone, in other stacks: about −0.35 V from a cap of unknown dose, though +0.11 V without the gate's silicon overlayer (Caraveo-Frescas et al., Applied Physics Letters, 2012).", "limits": "There is no silicon channel, gate metal or fixed charge, and the layer was put at the interface by hand. The potentials have no explicit long-range electrostatics. PET-MAD's energies favour large dipoles more than r²SCAN's do, so it probably exaggerates differences between layers. The slab's free faces can set its gap. The melt's height is fixed by an assumed volume for each oxide, which the added thickness mostly repeats.", "note": "This is one small glass. Its step scatters from glass to glass by 0.6 to 1.2 V, depending on the layer, so only the mean of many is a prediction. A state's shares are of its weight inside VASP's PAW spheres, and another division would give other shares.", "zero_of_the_shifts": "The blank only adds HfO₂ to HfO₂, which should shift nothing, yet its vacuum step lies 0.26 ± 0.05 V from that of the stack with no layer, for an unknown cause. So the zero of these shifts is unsure by about that much, and those from the blank were mostly more negative than the measured ones.", "threshold_shift_of_all_cells_V": {"mean": -0.62, "standard_error": 0.065, "cells": 128, "mean_from_the_stack_with_no_layer": -0.355}, "r2SCAN": {"vacuum_step_hafnia_less_silica_eV": -0.981, "slab_gap_eV": 3.638, "highest_filled_state_shares": {"O": 0.93, "Si": 0.0, "Hf": 0.03, "Ac": 0.04, "Gd": 0.01}, "lowest_empty_state_shares": {"O": 0.15, "Si": 0.0, "Hf": 0.84, "Ac": 0.0, "Gd": 0.0}, "threshold_shift_V": -0.017, "largest_force_left_eV_per_angstrom": 0.366, "dopants": {"Ac": {"effective_coordination_number": 5.61, "oxygen_bond_angstrom": 2.544, "share_of_its_oxygens_on_Si": 0.48, "share_of_its_oxygens_on_Hf": 0.55}, "Gd": {"effective_coordination_number": 4.91, "oxygen_bond_angstrom": 2.266, "share_of_its_oxygens_on_Si": 0.4, "share_of_its_oxygens_on_Hf": 0.7}}, "Si_O_Si_bridges": 41, "oxygens_on_one_Si": 14, "O_O_bonds": 0}, "structure_from_the_learned_potentials": {"cell_angstrom": [10.5, 10.5, 30.0], "elements": "O O Si Si Si Si O Si O O O Si O O O O O O O O Si Si Si Si O O O O O O O Si O O O O O O Si O Si O O O Si Si Si Si O O Si Si Si O O O Si O O O O O O Si Si Si O O O O O O Hf O O O Hf O Hf O O Hf Hf O Hf O O O O Hf O Hf Hf O O O O O O O O O O O O O O O O Hf O O Hf Hf O Hf O O O O Hf Hf Hf O Hf Hf Hf Hf O O O O O O Hf O O O O Hf Hf O O Hf O Ac Ac Gd Ac O O O Ac Ac O O O O O Ac O Gd O O", "tags": "01000011111001110101001001000010001001101101101111101111101100010011000011211122222122212221112211222121211111121222211212121221121122211211212111111111111111111111", "positions_angstrom": [[1.488, 1.186, 7.124], [0.266, 1.13, 12.012], [5.208, 3.607, 6.468], [2.001, 6.512, 8.689], [0.108, 1.765, 7.819], [2.524, 10.424, 6.898], [9.813, 7.981, 10.055], [9.188, 0.801, 12.064], [5.371, 6.225, 15.76], [6.338, 2.213, 12.574], [10.487, 6.112, 11.636], [10.142, 4.735, 8.119], [2.964, 9.984, 8.417], [6.569, 0.71, 10.486], [4.135, 3.657, 12.255], [9.014, 10.115, 11.015], [0.076, 7.246, 5.325], [5.95, 1.048, 14.891], [6.92, 10.474, 6.337], [5.949, 10.01, 12.674], [5.449, 0.636, 6.671], [6.545, 5.991, 6.61], [0.597, 7.528, 11.049], [3.738, 6.014, 6.333], [5.057, 3.62, 8.085], [6.478, 3.531, 10.19], [7.717, 6.801, 5.854], [5.443, 2.107, 5.992], [2.614, 6.814, 5.501], [1.752, 9.341, 5.967], [1.931, 7.179, 10.153], [5.653, 4.68, 9.148], [9.348, 0.839, 7.31], [1.266, 7.563, 7.693], [4.686, 9.474, 10.316], [9.539, 5.99, 7.298], [3.376, 6.123, 7.918], [3.84, 6.462, 13.573], [9.467, 4.9, 11.118], [9.103, 8.836, 6.44], [3.636, 2.236, 11.672], [0.356, 1.882, 9.441], [10.342, 3.314, 7.338], [2.105, 2.662, 11.45], [6.931, 2.2, 11.016], [9.23, 7.217, 6.254], [5.938, 2.862, 18.139], [6.083, 9.752, 11.088], [4.775, 5.502, 10.157], [9.226, 4.672, 9.506], [0.615, 2.318, 10.984], [4.172, 0.146, 9.296], [4.944, 7.246, 14.579], [8.521, 2.121, 11.274], [7.118, 8.516, 10.77], [1.081, 8.326, 12.33], [5.531, 0.932, 13.37], [7.96, 9.428, 8.534], [4.975, 4.189, 18.233], [3.912, 1.479, 10.232], [6.523, 4.466, 6.042], [3.907, 4.44, 5.905], [3.986, 0.092, 6.151], [8.52, 8.976, 10.01], [1.427, 7.761, 6.076], [8.323, 10.082, 7.108], [8.169, 5.094, 12.034], [4.217, 8.62, 15.012], [5.176, 6.732, 6.143], [1.083, 5.178, 8.729], [6.45, 5.825, 8.261], [5.37, 0.556, 8.29], [7.476, 1.207, 20.496], [3.229, 2.739, 19.726], [7.468, 4.186, 22.853], [0.24, 6.077, 18.446], [9.047, 7.386, 18.041], [9.094, 6.146, 16.401], [7.469, 7.967, 24.232], [0.473, 6.72, 22.65], [3.968, 4.192, 22.862], [5.719, 5.303, 23.136], [3.967, 7.97, 24.238], [9.306, 5.343, 21.043], [5.719, 0.059, 23.144], [0.469, 4.191, 22.862], [9.218, 1.421, 24.625], [9.635, 7.873, 20.324], [2.218, 1.426, 24.632], [3.968, 2.722, 24.256], [5.719, 1.423, 24.622], [7.653, 4.518, 20.326], [0.613, 6.384, 20.389], [3.729, 10.212, 19.1], [2.219, 9.118, 24.669], [2.218, 3.871, 24.675], [0.28, 0.812, 18.734], [1.675, 0.028, 16.066], [9.215, 3.866, 24.674], [0.471, 9.445, 22.852], [3.961, 1.473, 22.669], [5.643, 8.113, 20.779], [2.217, 6.676, 24.616], [5.728, 0.336, 21.022], [7.467, 1.468, 22.667], [2.056, 0.161, 21.028], [7.37, 3.089, 17.367], [5.781, 5.068, 21.013], [1.806, 8.097, 20.156], [9.313, 2.097, 18.196], [10.426, 8.944, 14.768], [3.956, 6.721, 22.652], [10.291, 9.976, 16.424], [0.47, 7.968, 24.237], [5.721, 9.114, 24.664], [2.219, 0.064, 23.15], [7.469, 9.441, 22.846], [3.856, 6.273, 19.188], [7.73, 0.699, 18.632], [3.967, 9.446, 22.852], [3.969, 8.258, 19.7], [0.468, 2.721, 24.257], [3.788, 1.031, 20.523], [9.22, 6.671, 24.604], [0.411, 9.665, 20.021], [9.218, 5.302, 23.136], [2.218, 5.308, 23.141], [7.591, 8.312, 20.867], [7.669, 5.786, 18.852], [5.722, 3.868, 24.675], [7.512, 8.436, 18.925], [4.918, 8.249, 17.96], [5.717, 6.674, 24.603], [0.47, 1.473, 22.67], [7.468, 2.719, 24.253], [2.185, 5.207, 20.983], [8.955, 10.255, 20.969], [9.217, 9.112, 24.662], [0.186, 3.372, 17.573], [0.391, 5.038, 16.391], [9.22, 0.058, 23.145], [8.402, 8.688, 16.443], [7.467, 6.715, 22.648], [3.967, 4.596, 20.198], [6.233, 2.762, 19.797], [2.443, 1.996, 17.213], [6.211, 9.978, 17.004], [5.676, 6.234, 17.812], [1.98, 4.711, 13.513], [0.01, 8.86, 18.11], [3.969, 1.167, 12.882], [10.464, 3.688, 11.557], [8.196, 2.638, 14.807], [8.816, 7.294, 14.359], [8.646, 0.695, 13.538], [8.755, 2.79, 20.076], [9.218, 1.176, 16.342], [2.126, 3.919, 15.756], [5.046, 1.654, 17.576], [5.736, 5.47, 12.194], [1.191, 6.479, 15.027], [2.022, 8.474, 14.346], [6.369, 7.364, 13.736], [10.025, 4.197, 14.77]]}, "structure_after_r2SCAN": {"cell_angstrom": [10.5, 10.5, 30.0], "elements": "O O Si Si Si Si O Si O O O Si O O O O O O O O Si Si Si Si O O O O O O O Si O O O O O O Si O Si O O O Si Si Si Si O O Si Si Si O O O Si O O O O O O Si Si Si O O O O O O Hf O O O Hf O Hf O O Hf Hf O Hf O O O O Hf O Hf Hf O O O O O O O O O O O O O O O O Hf O O Hf Hf O Hf O O O O Hf Hf Hf O Hf Hf Hf Hf O O O O O O Hf O O O O Hf Hf O O Hf O Ac Ac Gd Ac O O O Ac Ac O O O O O Ac O Gd O O", "tags": "01000011111001110101001001000010001001101101101111101111101100010011000011211122222122212221112211222121211111121222211212121221121122211211212111111111111111111111", "positions_angstrom": [[1.488, 1.186, 7.124], [0.141, 1.225, 12.131], [5.208, 3.607, 6.468], [2.001, 6.512, 8.689], [0.108, 1.765, 7.819], [2.524, 10.424, 6.898], [9.801, 7.996, 9.977], [9.078, 0.801, 12.096], [5.084, 6.107, 15.567], [6.098, 2.184, 12.468], [10.359, 6.132, 11.57], [10.142, 4.735, 8.119], [2.964, 9.984, 8.417], [6.583, 0.643, 10.461], [3.815, 3.557, 12.361], [9.066, 10.153, 10.978], [0.076, 7.246, 5.325], [5.684, 1.045, 14.8], [6.92, 10.474, 6.337], [5.813, 9.981, 12.621], [5.449, 0.636, 6.671], [6.545, 5.991, 6.61], [0.543, 7.535, 11.007], [3.738, 6.014, 6.333], [5.057, 3.62, 8.085], [6.441, 3.5, 10.155], [7.717, 6.801, 5.854], [5.443, 2.107, 5.992], [2.614, 6.814, 5.501], [1.752, 9.341, 5.967], [1.899, 7.164, 10.153], [5.653, 4.68, 9.148], [9.348, 0.839, 7.31], [1.266, 7.563, 7.693], [4.68, 9.425, 10.251], [9.539, 5.99, 7.298], [3.376, 6.123, 7.918], [3.441, 6.399, 13.51], [9.345, 4.907, 11.074], [9.103, 8.836, 6.44], [3.447, 2.164, 11.64], [0.166, 1.804, 9.442], [10.342, 3.314, 7.338], [1.987, 2.561, 11.141], [6.847, 2.154, 10.972], [9.23, 7.217, 6.254], [5.251, 2.589, 17.956], [6.055, 9.696, 11.057], [4.702, 5.435, 10.144], [9.179, 4.67, 9.458], [0.444, 2.298, 10.961], [4.172, 0.146, 9.296], [4.596, 7.171, 14.421], [8.422, 2.132, 11.3], [7.153, 8.516, 10.785], [0.964, 8.371, 12.269], [5.307, 0.882, 13.28], [7.96, 9.428, 8.534], [4.328, 3.948, 18.063], [3.976, 1.472, 10.234], [6.523, 4.466, 6.042], [3.907, 4.44, 5.905], [3.986, 0.092, 6.151], [8.524, 9.005, 10.007], [1.427, 7.761, 6.076], [8.323, 10.082, 7.108], [8.015, 5.127, 11.938], [3.969, 8.574, 14.931], [5.176, 6.732, 6.143], [1.083, 5.178, 8.729], [6.45, 5.825, 8.261], [5.37, 0.556, 8.29], [6.737, 0.86, 20.269], [2.528, 2.448, 19.505], [6.719, 3.802, 22.597], [-0.366, 5.819, 18.253], [8.411, 7.139, 17.823], [8.478, 5.848, 16.286], [6.72, 7.583, 23.976], [-0.276, 6.336, 22.394], [3.219, 3.808, 22.606], [4.97, 4.919, 22.88], [3.217, 7.586, 23.982], [8.595, 4.966, 20.826], [4.97, -0.325, 22.888], [-0.281, 3.807, 22.606], [8.469, 1.037, 24.368], [8.875, 7.527, 20.058], [1.468, 1.042, 24.376], [3.219, 2.338, 24.0], [4.969, 1.039, 24.366], [6.932, 4.163, 20.116], [-0.115, 6.084, 20.197], [2.871, 9.948, 18.866], [1.469, 8.734, 24.413], [1.469, 3.487, 24.419], [-0.315, 0.582, 18.65], [1.091, -0.33, 15.922], [8.466, 3.482, 24.418], [-0.278, 9.061, 22.596], [3.212, 1.089, 22.413], [4.892, 7.714, 20.463], [1.468, 6.292, 24.359], [4.981, -0.047, 20.775], [6.718, 1.084, 22.411], [1.348, -0.172, 20.834], [6.738, 2.876, 17.32], [5.044, 4.719, 20.78], [1.051, 7.784, 19.985], [8.693, 1.754, 18.089], [9.891, 8.762, 14.46], [3.207, 6.337, 22.396], [9.64, 9.664, 16.16], [-0.279, 7.584, 23.981], [4.971, 8.73, 24.408], [1.469, -0.32, 22.894], [6.719, 9.057, 22.59], [3.078, 5.995, 18.967], [7.086, 0.385, 18.435], [3.217, 9.061, 22.596], [3.186, 7.983, 19.432], [-0.281, 2.337, 24.0], [3.071, 0.728, 20.291], [8.47, 6.287, 24.348], [-0.295, 9.379, 19.824], [8.469, 4.918, 22.88], [1.469, 4.924, 22.885], [6.826, 7.918, 20.535], [7.019, 5.59, 18.804], [4.972, 3.484, 24.419], [6.75, 8.106, 18.602], [4.125, 8.017, 17.739], [4.967, 6.29, 24.346], [-0.279, 1.089, 22.413], [6.719, 2.335, 23.996], [1.43, 4.866, 20.754], [8.234, 9.91, 20.738], [8.468, 8.728, 24.406], [-0.68, 3.123, 17.222], [-0.131, 4.878, 16.298], [8.471, -0.326, 22.889], [7.901, 8.422, 16.233], [6.717, 6.331, 22.392], [3.237, 4.32, 19.951], [5.476, 2.388, 19.621], [1.796, 1.688, 17.08], [5.603, 9.711, 16.695], [5.041, 6.057, 17.677], [1.639, 4.637, 13.527], [-0.636, 8.625, 17.925], [3.736, 1.044, 12.81], [10.384, 3.72, 11.506], [7.835, 2.594, 14.84], [8.484, 6.92, 14.126], [8.405, 0.672, 13.503], [8.017, 2.436, 19.93], [8.622, 0.855, 16.25], [1.563, 3.774, 15.79], [4.374, 1.384, 17.367], [5.495, 5.245, 12.243], [0.75, 6.392, 15.07], [1.616, 8.399, 14.38], [5.986, 7.261, 13.525], [9.603, 4.273, 14.532]]}, "run_times": ["melt and quench of 2 cells with the learned potential PET-MAD, 64 runs (164 atoms): 2,941 to 5,178 s each on 4 vCPUs (AMD EPYC, Intel Xeon).", "r²SCAN relaxation in VASP, 128 runs (164 atoms): 1,108 to 4,688 s each on 16 vCPUs (AMD EPYC, Intel Xeon).", "HSE06 single point in VASP, 4 runs (164 atoms): 1,620 to 2,258 s each on 16 vCPUs (AMD EPYC, Intel Xeon)."]}